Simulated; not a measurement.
{"formula": "K3B6O10Br", "space_group": "R3m", "property": "Raman spectrum", "method": {"name": "harmonic modes at Γ, from force constants, Born charges and Raman tensors by perturbation theory in r²SCAN, with Placzek's formula for a powder's areas at 532 nm and 300 K, off resonance", "program": "The DFT code, with our own scripts for the modes, their symmetries and their areas", "known_error": "In our tests on 40 insulators, half of 110 measured Raman lines were met within 1.4%, and nine in ten within 7%; the line of largest area was the one that is measured strongest in 8 of 10 crystals (whose spectra we took from memory), and no efficiency was set against a measured one."}, "notes": ["Strongest means of largest area. Widths aren't calculated, and a narrow line may stand taller.", "Only a few kinds of bond are examined in naming a mode's motion, so it may also stretch others.", "The remaining notes are on the crystal's structure and ground state.", "The gap in r²SCAN is typically 20 to 30% too narrow, by our tests."], "caution": "Some of these results are doubtful; see the notes after them.", "values": {"lines_allowed_by_symmetry": 31, "strongest_line_cm-1": 309, "strongest_line_percent_of_area": 18, "strongest_line_efficiency_1e-9_per_cm_per_sr": 7.6, "total_efficiency_1e-9_per_cm_per_sr": 43, "lines": [{"frequency_cm-1": 58, "symmetry": "A1", "area_percent_of_strongest": 23, "kinetic_energy_and_motion": "Br 57%, K 21%"}, {"frequency_cm-1": 66, "symmetry": "E", "area_percent_of_strongest": 8, "kinetic_energy_and_motion": "Br 56%, K 19%, O 17%"}, {"frequency_cm-1": 110, "symmetry": "A1", "area_percent_of_strongest": 6, "kinetic_energy_and_motion": "K 75%, Br 24%"}, {"frequency_cm-1": 113, "symmetry": "E", "area_percent_of_strongest": 70, "kinetic_energy_and_motion": "O 64%, K 24%"}, {"frequency_cm-1": 123, "symmetry": "E", "area_percent_of_strongest": 9, "kinetic_energy_and_motion": "K 78%, Br 17%"}, {"frequency_cm-1": 133, "symmetry": "E", "area_percent_of_strongest": 13, "kinetic_energy_and_motion": "K 69%, O 23%"}, {"frequency_cm-1": 152, "symmetry": "A1", "area_percent_of_strongest": "<1", "kinetic_energy_and_motion": "K 76%, O 18%"}, {"frequency_cm-1": 168, "symmetry": "E", "area_percent_of_strongest": 3, "kinetic_energy_and_motion": "K 75%, O 19%"}, {"frequency_cm-1": 244, "symmetry": "E", "area_percent_of_strongest": 26, "kinetic_energy_and_motion": "O 87%"}, {"frequency_cm-1": 309, "symmetry": "A1", "area_percent_of_strongest": 100, "kinetic_energy_and_motion": "O 85%"}, {"frequency_cm-1": 347, "symmetry": "E", "area_percent_of_strongest": 10, "kinetic_energy_and_motion": "O 86%"}, {"frequency_cm-1": 392, "symmetry": "E", "area_percent_of_strongest": 1, "kinetic_energy_and_motion": "O 88%"}, {"frequency_cm-1": 484, "symmetry": "A1", "area_percent_of_strongest": 16, "kinetic_energy_and_motion": "O 90%"}, {"frequency_cm-1": 493, "symmetry": "E", "area_percent_of_strongest": 20, "kinetic_energy_and_motion": "O 70%, B 30%"}, {"frequency_cm-1": 568, "symmetry": "A1", "area_percent_of_strongest": 9, "kinetic_energy_and_motion": "O 85%"}, {"frequency_cm-1": 599, "symmetry": "E", "area_percent_of_strongest": 15, "kinetic_energy_and_motion": "O 70%, B 30%"}, {"frequency_cm-1": 630, "symmetry": "A1", "area_percent_of_strongest": 52, "kinetic_energy_and_motion": "O 73%, B 27%"}, {"frequency_cm-1": 681, "symmetry": "E", "area_percent_of_strongest": 11, "kinetic_energy_and_motion": "O 51%, B 49%"}, {"frequency_cm-1": 716, "symmetry": "A1", "area_percent_of_strongest": 44, "kinetic_energy_and_motion": "B 77%, O 23%"}, {"frequency_cm-1": 731, "symmetry": "E", "area_percent_of_strongest": 8, "kinetic_energy_and_motion": "B 71%, O 29%"}, {"frequency_cm-1": 798, "symmetry": "E", "area_percent_of_strongest": 2, "kinetic_energy_and_motion": "O 92%; stretches B–O"}, {"frequency_cm-1": 825, "symmetry": "E", "area_percent_of_strongest": 1, "kinetic_energy_and_motion": "O 61%, B 39%; stretches B–O"}, {"frequency_cm-1": 865, "symmetry": "E", "area_percent_of_strongest": 1, "kinetic_energy_and_motion": "O 54%, B 45%; stretches B–O"}, {"frequency_cm-1": 953, "symmetry": "A1", "area_percent_of_strongest": 3, "kinetic_energy_and_motion": "B 73%, O 27%; stretches B–O"}, {"frequency_cm-1": 992, "symmetry": "E", "area_percent_of_strongest": 2, "kinetic_energy_and_motion": "B 66%, O 34%; stretches B–O"}, {"frequency_cm-1": 1004, "symmetry": "A1", "area_percent_of_strongest": 69, "kinetic_energy_and_motion": "O 55%, B 45%"}, {"frequency_cm-1": 1157, "symmetry": "A1", "area_percent_of_strongest": 21, "kinetic_energy_and_motion": "O 67%, B 33%; stretches B–O"}, {"frequency_cm-1": 1179, "symmetry": "E", "area_percent_of_strongest": 7, "kinetic_energy_and_motion": "O 57%, B 43%; stretches B–O"}, {"frequency_cm-1": 1324, "symmetry": "E", "area_percent_of_strongest": 2, "kinetic_energy_and_motion": "B 77%, O 23%; stretches B–O"}, {"frequency_cm-1": 1326, "symmetry": "A1", "area_percent_of_strongest": 7, "kinetic_energy_and_motion": "B 77%, O 23%; stretches B–O"}, {"frequency_cm-1": 1430, "symmetry": "E", "area_percent_of_strongest": 1, "kinetic_energy_and_motion": "B 65%, O 35%; stretches B–O"}], "optical_modes_by_where_symmetry_allows_them": {"Raman and infrared": "12A1 + 19E", "neither Raman nor infrared": "7A2"}, "mean_electronic_permittivity": 2.49}, "structure": {"cell": {"a": 10.114, "c": 8.859}, "sites": [["K", "9b", 0.1527, 0.8473, 0], ["B", "9b", 0.1501, 0.8499, 0.5538], ["B", "9b", 0.2461, 0.7539, 0.3359], ["O", "3a", 0, 0, 0.6624], ["O", "9b", 0.2222, 0.7778, 0.4928], ["O", "18c", 0.1002, 0.4328, 0.2572], ["Br", "3a", 0, 0, 0.2205]], "relaxed_in": "r²SCAN", "starting_structure": "a measured one from the Crystallography Open Database"}, "ground_state": {"method": "r²SCAN", "program": "dft", "energy_above_hull_meV_per_atom": 0, "magnetic_order": "none"}, "notes_on_the_results": {"notes": ["The line at 113 cm⁻¹ is 70% as strong as the strongest, so the calculation's error could make them change places.", "In the vibration at 309 cm⁻¹, with the largest move of an atom taken as 0.1 Å, the first-order changes of length include −0.02 to +0.03 Å for K–O (2.79 to 2.85 Å long, and changing most at 2.79).", "For the three strongest lines, the sites with at least 15% of the kinetic energy are: O1 (41%), O3 (22%) and O2 (22%) in the A1 line at 309 cm⁻¹; O3 (36%), O2 (28%) and K (24%) in the E line at 113 cm⁻¹; O3 (50%) and B2 (44%) in the A1 line at 1004 cm⁻¹. An element's sites are numbered in the structure's order.", "Polar modes are given at their transverse frequencies, with only the Raman area that is scattered within about 15 cm⁻¹ of those. Their longitudinal and oblique waves scatter at other frequencies, up to 1436 cm⁻¹, and are left out of the lines, the total and the shares.", "A separate calculation of its harmonic spectrum, by frozen waves, found no imaginary mode at its own wavevectors."]}, "run_times": {"this_property": ["r²SCAN DFPT Γ-point phonons, permittivity and Born charges with their ground state (20 atoms, 54 k-points, further k-points of its own for the field's response): 35 s on 16 vCPUs (AMD EPYC).", "r²SCAN DFPT Raman tensors and χ⁽²⁾ with their ground state (20 atoms, 3×3×3 k-mesh, further k-points of its own for the field's response): 47 s on 16 vCPUs (Intel Xeon).", "Together these used 22 vCPU-minutes."]}}